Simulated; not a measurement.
{"material": "amorphous SiO₂/largely crystalline HfO₂ with an oxide layer of 75% Mo and 25% Pa", "family": "dipole layers between amorphous silica and largely crystalline hafnia", "design": {"dopant": "Pa", "codopant": "Mo", "share": 75}, "added_cations_1e14_per_cm2": {"Mo": 5.44, "Pa": 1.81}, "method": "Learned potentials made this structure. NEP89 quenched the two films, and PET-MAD relaxed them, and then, with every mass set to 25 u, melted the middle of the stack at 5000 K, held it at 3200 K for 4.5 ps, cooled it to 1400 K in 9 ps and then to 100 K, and relaxed it. r²SCAN at 500 eV (PAW, Γ point, dipole correction) then relaxed it for up to 12 steps, towards 0.12 eV/Å. Atoms tagged 0 stayed where the potentials put them, and those tagged 2 moved as one body. The undoped stacks' and crystalline oxides' values were calculated beforehand in the DFT code, with the same PAW files. A threshold shift is the vacuum step of a blank, which is the same stack with a layer of HfO₂, less this stack's.", "check_against_measurements": "This method missed its check: for six elements, differences between mean shifts were 0.32 V off, where 0.25 was allowed and predicting no change gives 0.44. That supports a large change's direction, and not its size. The other quantities are unchecked. No measured shift was compared for Mo. No measured shift was compared for Pa.", "limits": "There is no silicon channel, gate metal or fixed charge, and the layer was put at the interface by hand. The potentials have no explicit long-range electrostatics. PET-MAD's energies favour large dipoles more than r²SCAN's do, so it probably exaggerates differences between layers. The slab's free faces can set its gap. The melt's height is fixed by an assumed volume for each oxide, which the added thickness mostly repeats.", "note": "This is one small glass. Its step scatters from glass to glass by 0.6 to 1.2 V, depending on the layer, so only the mean of many is a prediction. A state's shares are as the DFT code divides it among the atoms, and another division would give other shares.", "zero_of_the_shifts": "The blank only adds HfO₂ to HfO₂, which should shift nothing, yet its vacuum step lies 0.26 ± 0.05 V from that of the stack with no layer, for an unknown cause. So the zero of these shifts is unsure by about that much, and those from the blank were mostly more negative than the measured ones. This layer's mean shift is negative from the blank and positive from the stack with no layer, so the calculation doesn't show which way it moves a threshold.", "threshold_shift_of_all_cells_V": {"mean": -0.238, "standard_error": 0.08, "cells": 124, "mean_from_the_stack_with_no_layer": 0.026}, "r2SCAN": {"vacuum_step_hafnia_less_silica_eV": -1.817, "slab_gap_eV": 2.421, "highest_filled_state_shares": {"O": 0.81, "Si": 0.01, "Hf": 0.0, "Mo": 0.01, "Pa": 0.16}, "lowest_empty_state_shares": {"O": 0.37, "Si": 0.0, "Hf": 0.03, "Mo": 0.56, "Pa": 0.03}, "threshold_shift_V": -0.044, "largest_force_left_eV_per_angstrom": 0.374, "dopants": {"Mo": {"effective_coordination_number": 4.07, "oxygen_bond_angstrom": 1.802, "share_of_its_oxygens_on_Si": 0.14, "share_of_its_oxygens_on_Hf": 0.68}, "Pa": {"effective_coordination_number": 4.01, "oxygen_bond_angstrom": 2.092, "share_of_its_oxygens_on_Si": 0.22, "share_of_its_oxygens_on_Hf": 0.67}}, "Si_O_Si_bridges": 44, "oxygens_on_one_Si": 8, "O_O_bonds": 0}, "structure_from_the_learned_potentials": {"cell_angstrom": [10.5, 10.5, 31.0], "elements": "O O O O Si O Si O O O O O Si O O Si Si Si O Si Si O O O Si O Si O O Si O O O Si O O O O O Si Si O O Si O O O O O Si Si O O O O O O Si Si O Si O O O Si Si O O Si O O Si O Hf Hf O O O O O O O O O O O O Hf O O Hf Hf O O O Hf Hf O O Hf O Hf Hf O Hf Hf Hf Hf O O Hf O Hf O O O O O O O O O O Hf O O O O Hf Hf Hf Hf O O O O Hf O Hf O O Hf O O Mo O O O O Pa O Mo O O Pa O Mo Mo Mo O O O O O O O O O Mo O O O O O O", "tags": "0100111100100001010001101111000100100000111011001000101111110001101011012121122222111221122212221112111211211122221211112111212221121222222121111111111111111111111111111111111", "positions_angstrom": [[7.958, 3.794, 7.857], [6.272, 8.761, 10.274], [5.118, 6.359, 5.557], [9.864, 5.05, 6.306], [2.88, 9.768, 9.758], [0.702, 2.882, 9.869], [3.19, 4.817, 11.002], [4.509, 2.344, 16.461], [9.252, 0.925, 8.008], [0.346, 1.408, 5.875], [1.992, 9.282, 19.17], [6.62, 9.999, 7.871], [1.799, 3.466, 8.819], [5.679, 4.941, 7.646], [5.818, 0.955, 5.698], [0.767, 3.633, 12.514], [1.825, 1.175, 6.553], [6.774, 10.019, 11.217], [1.164, 7.209, 6.764], [4.845, 2.131, 6.249], [5.746, 4.946, 6.013], [6.32, 3.508, 9.909], [5.759, 2.748, 12.444], [1.703, 10.051, 6.558], [0.841, 1.455, 10.649], [2.596, 6.276, 10.638], [8.792, 5.496, 11.875], [7.378, 4.723, 11.883], [5.318, 7.782, 7.887], [0.31, 5.913, 7.338], [3.46, 8.271, 6.212], [8.841, 1.835, 12.969], [8.858, 8.914, 9.037], [5.643, 9.071, 8.82], [0.429, 7.834, 10.474], [2.117, 8.838, 8.637], [7.311, 4.863, 5.548], [4.976, 3.59, 5.497], [1.847, 2.175, 7.841], [2.095, 8.552, 7.039], [9.557, 7.53, 9.65], [3.569, 10.454, 16.182], [5.484, 0.259, 11.885], [9.296, 1.217, 6.379], [0.851, 2.023, 12.181], [3.118, 3.885, 9.652], [4.357, 10.012, 9.138], [9.771, 6.56, 8.363], [10.109, 4.533, 11.781], [6.4, 3.652, 8.33], [5.002, 7.804, 6.287], [8.697, 2.614, 5.803], [1.573, 7.374, 12.827], [8.28, 0.032, 5.829], [10.148, 0.402, 10.381], [4.025, 1.358, 13.894], [4.728, 4.907, 11.446], [8.928, 0.051, 9.348], [5.463, 1.319, 13.132], [2.237, 4.224, 12.17], [6.719, 10.214, 6.234], [3.318, 1.574, 5.975], [5.481, 2.404, 7.759], [8.466, 9.599, 16.171], [3.611, 1.412, 15.456], [8.514, 4.124, 6.36], [2.202, 0.68, 10.179], [6.064, 8.851, 5.609], [6.047, 3.951, 11.435], [8.709, 6.623, 10.702], [1.253, 4.799, 8.07], [1.837, 7.566, 11.224], [6.305, 2.469, 23.68], [8.715, 6.171, 17.758], [7.77, 2.466, 25.072], [9.632, 8.684, 13.851], [4.967, 4.274, 21.754], [1.052, 5.969, 23.683], [1.052, 9.473, 23.679], [1.055, 2.472, 23.689], [9.028, 9.482, 23.482], [3.816, 7.723, 25.438], [5.918, 6.788, 13.942], [7.884, 6.841, 16.056], [2.673, 7.766, 17.053], [6.622, 4.214, 25.502], [3.779, 9.483, 23.483], [9.438, 2.479, 21.29], [1.093, 3.78, 17.311], [3.814, 4.221, 25.449], [5.192, 7.717, 23.973], [7.775, 5.966, 25.071], [2.311, 0.477, 21.04], [1.377, 7.722, 25.491], [9.03, 2.47, 23.49], [5.186, 0.719, 23.972], [3.017, 3.113, 17.482], [3.692, 5.084, 17.053], [2.236, 7.802, 21.396], [10.436, 0.722, 23.974], [1.316, 9.279, 15.28], [0.706, 7.691, 19.863], [8.913, 9.67, 21.48], [6.628, 7.717, 25.498], [8.951, 5.741, 21.357], [2.033, 9.763, 17.153], [7.775, 9.471, 25.068], [6.221, 4.313, 20.013], [9.941, 7.673, 21.69], [2.126, 1.254, 18.36], [2.524, 5.969, 25.068], [6.302, 9.468, 23.683], [2.523, 2.47, 25.077], [9.062, 4.221, 25.446], [7.992, 3.866, 20.862], [1.37, 0.719, 25.501], [7.816, 0.001, 18.675], [9.75, 1.894, 15.812], [4.846, 7.712, 21.777], [9.89, 6.041, 19.596], [9.062, 0.718, 25.447], [7.191, 5.184, 18.461], [10.215, 4.245, 21.936], [3.472, 6.12, 21.349], [6.619, 0.719, 25.497], [10.328, 0.676, 21.896], [3.812, 0.722, 25.445], [1.374, 4.223, 25.503], [10.44, 7.722, 23.97], [3.599, 9.408, 21.284], [6.163, 7.683, 19.785], [10.438, 4.218, 23.977], [9.82, 1.576, 19.425], [9.029, 5.972, 23.486], [9.066, 7.723, 25.439], [3.782, 5.967, 23.486], [2.523, 9.474, 25.067], [3.779, 2.474, 23.491], [5.187, 4.215, 23.977], [7.094, 6.266, 20.902], [6.303, 5.965, 23.686], [6.295, 0.523, 20.228], [7.148, 9.075, 20.898], [0.084, 10.447, 17.65], [0.07, 3.412, 15.866], [0.54, 3.843, 14.132], [4.751, 6.007, 19.72], [6.91, 4.405, 14.858], [4.896, 0.631, 21.774], [8.587, 0.338, 14.007], [7.586, 0.482, 10.155], [3.655, 6.599, 17.954], [5.959, 2.362, 19.678], [10.213, 7.892, 17.885], [3.18, 2.718, 21.252], [9.348, 4.564, 16.398], [8.972, 9.45, 17.813], [0.905, 0.73, 19.655], [7.309, 6.02, 14.531], [2.349, 4.515, 21.692], [10.165, 9.53, 19.921], [7.885, 0.993, 21.36], [1.106, 2.489, 20.547], [0.403, 6.621, 15.374], [2.154, 2.137, 15.729], [2.342, 6.402, 19.32], [3.617, 3.464, 19.359], [5.186, 7.469, 17.833], [0.624, 7.936, 14.334], [6.541, 0.879, 14.254], [8.815, 6.158, 13.354], [4.903, 9.45, 19.735], [7.78, 9.612, 12.393], [7.835, 7.933, 18.546], [2.819, 8.841, 11.084]]}, "structure_after_r2SCAN": {"cell_angstrom": [10.5, 10.5, 31.0], "elements": "O O O O Si O Si O O O O O Si O O Si Si Si O Si Si O O O Si O Si O O Si O O O Si O O O O O Si Si O O Si O O O O O Si Si O O O O O O Si Si O Si O O O Si Si O O Si O O Si O Hf Hf O O O O O O O O O O O O Hf O O Hf Hf O O O Hf Hf O O Hf O Hf Hf O Hf Hf Hf Hf O O Hf O Hf O O O O O O O O O O Hf O O O O Hf Hf Hf Hf O O O O Hf O Hf O O Hf O O Mo O O O O Pa O Mo O O Pa O Mo Mo Mo O O O O O O O O O Mo O O O O O O", "tags": "0100111100100001010001101111000100100000111011001000101111110001101011012121122222111221122212221112111211211122221211112111212221121222222121111111111111111111111111111111111", "positions_angstrom": [[7.958, 3.794, 7.857], [6.288, 8.781, 10.275], [5.118, 6.359, 5.557], [9.864, 5.05, 6.306], [2.882, 9.75, 9.77], [0.713, 2.875, 9.873], [3.188, 4.823, 10.934], [4.594, 2.321, 16.28], [9.252, 0.925, 8.008], [0.346, 1.408, 5.875], [2.476, 9.449, 18.955], [6.62, 9.999, 7.871], [1.799, 3.466, 8.819], [5.679, 4.941, 7.646], [5.818, 0.955, 5.698], [0.733, 3.647, 12.437], [1.825, 1.175, 6.553], [6.781, 10.058, 11.192], [1.164, 7.209, 6.764], [4.845, 2.131, 6.249], [5.746, 4.946, 6.013], [6.347, 3.564, 9.918], [5.793, 2.798, 12.424], [1.703, 10.051, 6.558], [0.85, 1.442, 10.646], [2.589, 6.264, 10.505], [8.785, 5.536, 11.868], [7.336, 4.843, 11.938], [5.318, 7.782, 7.887], [0.31, 5.913, 7.338], [3.46, 8.271, 6.212], [8.841, 1.895, 13.057], [8.858, 8.914, 9.037], [5.643, 9.071, 8.82], [0.419, 7.85, 10.42], [2.117, 8.838, 8.637], [7.311, 4.863, 5.548], [4.976, 3.59, 5.497], [1.847, 2.175, 7.841], [2.095, 8.552, 7.039], [9.54, 7.533, 9.631], [3.342, 10.551, 15.962], [5.477, 0.308, 11.811], [9.296, 1.217, 6.379], [0.833, 2.022, 12.175], [3.148, 3.859, 9.612], [4.357, 10.012, 9.138], [9.771, 6.56, 8.363], [10.047, 4.514, 11.711], [6.4, 3.652, 8.33], [5.002, 7.804, 6.287], [8.697, 2.614, 5.803], [1.447, 7.134, 12.709], [8.28, 0.032, 5.829], [10.17, 0.386, 10.358], [3.963, 1.416, 13.736], [4.708, 4.945, 11.434], [8.937, 0.048, 9.338], [5.436, 1.362, 13.055], [2.201, 4.233, 12.069], [6.719, 10.214, 6.234], [3.318, 1.574, 5.975], [5.481, 2.404, 7.759], [8.63, 9.689, 16.206], [3.576, 1.505, 15.305], [8.514, 4.124, 6.36], [2.218, 0.666, 10.203], [6.064, 8.851, 5.609], [6.05, 4.021, 11.433], [8.688, 6.657, 10.699], [1.253, 4.799, 8.07], [1.811, 7.513, 11.152], [6.995, 2.639, 23.698], [9.42, 6.264, 17.623], [8.46, 2.636, 25.09], [9.668, 8.753, 13.907], [5.656, 4.456, 21.766], [1.742, 6.139, 23.701], [1.742, 9.644, 23.697], [1.745, 2.642, 23.707], [9.718, 9.652, 23.5], [4.506, 7.893, 25.456], [6.298, 7.474, 14.117], [8.236, 6.918, 16.15], [3.207, 7.655, 16.921], [7.312, 4.384, 25.52], [4.469, 9.653, 23.501], [10.193, 2.638, 21.309], [1.431, 4.025, 17.23], [4.504, 4.391, 25.467], [5.882, 7.887, 23.991], [8.464, 6.136, 25.089], [3.065, 0.586, 20.873], [2.067, 7.892, 25.509], [9.72, 2.64, 23.508], [5.876, 0.889, 23.99], [3.325, 3.339, 17.382], [4.374, 5.142, 17.105], [2.937, 8.014, 21.342], [11.126, 0.892, 23.992], [1.571, 8.865, 15.001], [1.348, 7.886, 19.85], [9.589, 9.833, 21.49], [7.317, 7.887, 25.516], [9.666, 5.912, 21.341], [2.119, 9.428, 16.947], [8.465, 9.641, 25.086], [6.978, 4.524, 20.041], [10.65, 7.85, 21.695], [2.484, 1.516, 18.27], [3.214, 6.139, 25.086], [6.992, 9.638, 23.701], [3.213, 2.64, 25.095], [9.752, 4.391, 25.463], [8.743, 4.02, 20.834], [2.06, 0.889, 25.519], [8.319, 0.225, 18.664], [10.022, 1.89, 15.707], [5.544, 7.859, 21.787], [10.552, 6.266, 19.56], [9.751, 0.888, 25.465], [7.92, 5.336, 18.486], [10.92, 4.433, 21.95], [4.152, 6.27, 21.361], [7.309, 0.889, 25.515], [11.006, 0.8, 21.929], [4.502, 0.892, 25.463], [2.064, 4.393, 25.521], [11.129, 7.892, 23.988], [4.326, 9.581, 21.36], [6.82, 7.838, 19.808], [11.128, 4.389, 23.995], [10.478, 1.738, 19.416], [9.719, 6.142, 23.504], [9.756, 7.893, 25.457], [4.472, 6.137, 23.504], [3.213, 9.644, 25.085], [4.469, 2.644, 23.509], [5.876, 4.386, 23.995], [7.786, 6.417, 20.931], [6.993, 6.135, 23.704], [6.962, 0.714, 20.261], [7.825, 9.24, 20.9], [0.442, 10.537, 17.384], [0.365, 3.394, 15.793], [0.544, 3.942, 14.043], [5.43, 6.106, 19.738], [6.682, 4.877, 14.87], [5.581, 0.801, 21.832], [8.518, 0.385, 14.045], [7.602, 0.507, 10.133], [4.278, 6.693, 17.945], [6.414, 2.571, 19.854], [10.859, 8.072, 17.733], [3.976, 2.852, 21.194], [9.596, 4.46, 16.429], [9.39, 9.62, 17.764], [1.555, 0.89, 19.61], [7.472, 6.351, 14.602], [3.09, 4.626, 21.656], [10.748, 9.699, 19.86], [8.579, 1.167, 21.339], [1.787, 2.556, 20.637], [0.306, 6.55, 15.474], [2.244, 2.441, 15.563], [3.013, 6.576, 19.33], [4.007, 3.479, 19.266], [5.766, 7.642, 17.881], [0.525, 7.712, 14.221], [6.489, 0.906, 14.202], [8.953, 6.229, 13.341], [5.587, 9.625, 19.785], [7.788, 9.708, 12.393], [8.502, 8.06, 18.554], [2.788, 8.803, 11.094]]}, "run_times": ["melt and quench of 2 cells with the learned potential PET-MAD, 64 runs (175 atoms): 2,319 to 5,600 s each on 4 vCPUs (AMD EPYC, Intel Xeon).", "r²SCAN relaxation, 127 runs (175 atoms): 278 to 2,631 s each on 16 vCPUs (AMD EPYC, Intel Xeon).", "HSE06 single point, 4 runs (175 atoms): 526 to 1,227 s each on 16 vCPUs (AMD EPYC, Intel Xeon)."]}